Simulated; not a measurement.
{"formula": "YSF", "space_group": "P6_3/mmc", "property": "large polarons", "method": {"name": "r²SCAN, by Fröhlich's model and Feynman's solution of it, from the band masses, the Born charges and the vibrations at Γ", "program": "dft", "known_error": "In our tests on six simple semiconductors and halides, the electrons' coupling lay within 20% of the value that follows from measurements in five (listed by Devreese, arXiv:cond-mat/0004497) and was half of it in CuCl (whose measured phonon we took from memory), and holes, edges of d or f bands and compounds of Pb, Bi or Po weren't tested."}, "notes": ["Masses are in electron masses, at the polar phonons' energy from each band edge, and α is the Fröhlich coupling. The model leaves out short-range forces, which can trap a carrier whatever its α.", "The remaining notes are on the crystal's structure and ground state.", "A real form can lie above another if it is made at high pressure or temperature. DFT can also misrank two forms, as r²SCAN puts rutile above anatase, and hcp Co above bcc.", "The gap in r²SCAN is typically 20 to 30% too narrow, by our tests."], "caution": "Some of these results are doubtful; see the notes after them.", "values": {"electron_frohlich_coupling": null, "electron_polaron_binding_meV": null, "electron_polaron_mass_m_e": null, "hole_frohlich_coupling": null, "hole_polaron_binding_meV": null, "hole_polaron_mass_m_e": null, "mean_longitudinal_polar_phonon_meV": null}, "structure": {"cell": {"a": 4.039, "c": 16.784}, "sites": [["Y", "2a", 0, 0, 0], ["Y", "2c", "1/3", "2/3", 0.25], ["S", "4f", "1/3", "2/3", 0.0861], ["F", "2b", 0, 0, 0.25], ["F", "2d", "1/3", "2/3", 0.75]], "relaxed_in": "r²SCAN", "starting_structure": "a measured one from the Crystallography Open Database"}, "ground_state": {"method": "r²SCAN", "program": "dft", "energy_above_hull_meV_per_atom": 40, "magnetic_order": "none"}, "notes_on_the_results": {"notes": ["A vibration at Γ is imaginary, at 114i cm⁻¹, so the crystal would distort. That vibration's kinetic energy is 100% F.", "ε∞ is 4.36. What follows is for the undistorted crystal, and leaves out any vibration that stays imaginary with the long wave's own field. By the others, 1/ε∞ − 1/ε₀, as a mean over directions, is 0.153. The longitudinal polar modes that screen most lie at about 46 meV. Of all this, only ε∞ counts as a value.", "Electrons, at M: the conductivity mass is 0.71, and α uses ⟨√m⟩² = 0.78. Summed over the polar modes, α is 2.37, and with a mean phonon of 44 meV the length √(ħ/2mω) is 10.5 Å. The polaron is bound by 109 meV, and its mass is 1.2. With the band's anisotropy, the coupling is taken to add to the polaron's mass as α = 2.67 would in a round band. By direction and band, the masses run from about 0.40 to 1.5 or more, so one mass stands for them only roughly. None of these numbers for the electrons counts as a value, since the crystal would distort.", "Holes, at Γ: the conductivity mass is 0.88, and α uses ⟨√m⟩² = 0.86, over 2 bands. Summed over the polar modes, α is 2.48, and with a mean phonon of 44 meV the length √(ħ/2mω) is 10.0 Å. The polaron is bound by 114 meV, and its mass is 1.5. With the band's anisotropy, the coupling is taken to add to the polaron's mass as α = 2.74 would in a round band. The bands' mixing, which is left out, would make the polaron heavier. By direction and band, the masses run from about 0.32 to 2.1 or more, so one mass stands for them only roughly. None of these numbers for the holes counts as a value, since the crystal would distort.", "The remaining notes are on the crystal's structure and ground state.", "The crystal lies 40 meV per atom above another structure of this formula, one from the Materials Project in space group P4/nmm."]}, "run_times": {"this_property": ["r²SCAN DFPT Γ-point phonons, permittivity and Born charges with their ground state (12 atoms, 72 k-points, further k-points of its own for the field's response): 26 s on 16 vCPUs (AMD EPYC).", "r²SCAN single point with band energies, 2 runs (12 atoms, 72 k-points): 13 s (bands at 49 k-points) and 13 s (bands at 42 k-points) on 4 vCPUs (AMD EPYC).", "Together these used 8.7 vCPU-minutes."]}}